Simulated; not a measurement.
{"formula": "KCuHgS2", "space_group": "P2/c", "property": "refractive index and optical absorption", "method": {"name": "r²SCAN+rVV10 by independent particles, moved to HSE06's gap, without excitons, local fields, phonons or spin–orbit coupling", "program": "dft", "known_error": "In our tests on 54 crystals with direct gaps over 1.2 eV, it missed the refractive index measured below the gap by 3% on average, while Abbe numbers were about a quarter too high, and absorption near the edge was often only half the measured."}, "notes": ["If p, d or f levels of Hg form a band edge, spin–orbit coupling mixes them, which can brighten a weak or forbidden transition, though not one that parity forbids, and can shrink the spread between polarisations.", "The onsets share the error of HSE06's gap. In our tests on 80 compounds of Cu or Ag, HSE06 missed the measured gap by 0.35 eV on average, and was usually too narrow.", "The remaining notes are on the crystal's structure and ground state.", "r²SCAN+rVV10 puts Cu's and Ag's filled d levels too high, so such a compound's gap is typically 0.6 to 1.1 eV too narrow, and can close."], "caution": "Some of these results are doubtful; see the notes after them.", "structure": {"cell": {"a": 6.99, "b": 4.952, "c": 7.25, "beta": 104.4}, "sites": [["K", "2e", 0, 0.2788, 0.25], ["Cu", "2b", 0.5, 0.5, 0], ["Hg", "2f", 0.5, 0.9574, 0.25], ["S", "4g", 0.2651, 0.2162, 0.9543]], "relaxed_in": "r²SCAN+rVV10", "starting_structure": "a calculated one from the Alexandria database"}, "values": {"refractive_index_at_long_wavelengths": 2.32, "electronic_permittivity": 5.38, "refractive_index_at_589_nm": 2.48, "refractive_index_at_589_nm_by_polarisation": {"at 25° from a": 2.41, "along b": 2.42, "at 10° from c": 2.61}, "birefringence_at_long_wavelengths": 0.152, "birefringence_at_589_nm": 0.194, "abbe_number": null, "onset_of_direct_absorption_at_1_per_μm_eV": 2.99, "onset_above_band_gap_eV": 0.51, "onset_of_direct_absorption_at_10_per_μm_eV": 3.31, "direct_absorption_at_589_nm_per_μm": 0, "efficiency_of_an_ideal_solar_cell_0.5_μm_thick_by_direct_absorption_percent": 3.8}, "ground_state": {"method": "r²SCAN+rVV10", "program": "dft", "energy_above_hull_meV_per_atom": 49, "magnetic_order": "none"}, "notes_on_the_results": {"notes": ["Every transition is moved up by 0.81 eV, which makes the least direct gap 2.95 eV, as in HSE06. The band gap in HSE06 is 2.48 eV, and without phonons nothing is absorbed between the two.", "The transition across r²SCAN+rVV10's least direct gap, at Γ, is forbidden or nearly so: its Kane energy 2|p|²/m is under 0.01 eV. The first transition at that point whose mean Kane energy is 1 eV or more lies 0.59 eV higher.", "Some polarisation reaches 1 per μm at 2.96 eV, and at 3.12 eV all of them do, a spread of 0.15 eV. The first polarisation lies along b and the last at 19° from c, 90° apart.", "Up to 10 eV, the mean ε₂, smoothed by 0.1 eV, has peaks of 7.8 at 4.8 eV, 6.7 at 6.0 eV and 5.0 at 8.1 eV.", "The mean index rises by 0.1531 from 656 to 486 nm, for an Abbe number of 9.7, which doesn't count, since with phonons the crystal would absorb some of that light across its indirect gap.", "Sunlight (AM1.5G) offers 6.4 mA/cm² above the band gap of 2.48 eV, of which a film 500 nm thick on a mirror, with no reflection at its front, absorbs 1.9 by direct transitions. With only the radiative loss of a perfect absorber with that gap, a film's efficiency would be 3.8%. With so indirect a gap a real film also absorbs with a phonon's help, as silicon does, and could be far more efficient."]}, "run_times": {"this_property": ["HSE06 single point with band energies (10 atoms, 50 k-points, bands at 8 k-points): 26 s on 16 vCPUs (Intel Xeon).", "r²SCAN+rVV10 single point with independent-particle optics (10 atoms, 72 k-points, 105 bands, k·p interpolation between the k-points): 63 s on 4 vCPUs (Intel Xeon).", "r²SCAN+rVV10 single point with independent-particle optics (10 atoms, 72 k-points, 1 k-point for the optics, 18 empty bands): 38 s on 4 vCPUs (Intel Xeon).", "Together these used 14 vCPU-minutes."]}}